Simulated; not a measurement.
{"formula": "Fe3Ni8", "space_group": "C2/m", "property": "orbital make-up of the electronic states", "method": {"name": "r²SCAN, with Löwdin's projections of the states", "program": "our DFT code", "known_error": "In our tests on 61 crystals, our DFT code and VASP agreed within 0.05 eV on a centre and 1 point on a share nine times in ten, but another choice of orbitals often changes a share by 10 to 60% of itself, and typically moves a centre by 0.1 eV, or by 0.3 for an early metal's d and 0.7 for a metal's p."}, "notes": ["Our DFT code projects the states on free atoms' orbitals, made orthogonal by Löwdin's method, and our own script averages over energy, so counts and shares are approximate.", "A shell's centre is the mean energy of the middle 80% of its filled states, over all its element's atoms, and its marks are the means around their 10% and 90% points. Its count includes its share of the bonds, so a formally empty shell has one too.", "Energies are from the Fermi level, and states are counted down to −12 eV. A shell may have gaps between its marks, so its centre is a mean and needn't be a level. Weight in a distant band can pull a mark far out, and the centre too.", "Densities of states are of both spins, and are converged to about 5%, except beside narrow peaks and in dips. Those at the Fermi level are averaged over about 0.1 eV, so beside a steep edge they take in its tail.", "The rest of the states lies in shells that aren't named, such as most elements' outer s, or in no orbital, as between the atoms. Most metals' empty p shells aren't projected on, so their neighbours' counts and shares take in part of that weight.", "The remaining notes are on the crystal's structure and ground state.", "r²SCAN puts the magnetic metals Cr, Fe and Co too low in energy beside many of their compounds, so one that has been made can seem unstable, most of all where that element is among its competing phases.", "r²SCAN can give a metal moments that are too large, or that the real one lacks, and can choose the wrong order."], "values": {"filled_shells": {"Fe 3d": {"electrons_per_atom": 6.6, "centre_eV": -3.43, "lower_mark_eV": -5.3, "upper_mark_eV": -1.2}, "Ni 3d": {"electrons_per_atom": 8.8, "centre_eV": -2.31, "lower_mark_eV": -4.3, "upper_mark_eV": -0.9}}, "states_at_the_fermi_level_per_eV_per_atom": 0.81, "mean_states_per_eV_per_atom_in_ranges_from_the_fermi_level": {"−1.5 to 0 eV": 1.54, "−0.3 to 0 eV": 0.77, "0 to 0.3 eV": 0.7, "0 to 1.5 eV": 0.86}, "shares_at_the_fermi_level_percent": {"Ni 3d": 76, "Fe 3d": 12, "the rest": 12}, "states_at_the_fermi_level_per_eV_per_atom_of_its_element": {"Fe 3d": 0.35, "Ni 3d": 0.86}}, "structure": {"cell": {"a": 7.883, "b": 3.489, "c": 9.021, "beta": 105.44}, "sites": [["Fe", "2a", 0, 0, 0], ["Fe", "4i", 0.0934, 0, 0.6394], ["Ni", "4i", 0.1828, 0, 0.2709], ["Ni", "4i", 0.273, 0, 0.9098], ["Ni", "4i", 0.3654, 0, 0.5484], ["Ni", "4i", 0.4553, 0, 0.1827]], "relaxed_in": "r²SCAN", "starting_structure": "a calculated one from the Alexandria database"}, "ground_state": {"method": "r²SCAN", "program": "our DFT code", "energy_above_hull_meV_per_atom": 33, "magnetic_order": "ferromagnetic"}, "notes_on_the_results": {"notes": ["Within 1.5 eV of the Fermi level the density of states, per eV and atom and averaged over about 0.1 eV, is highest (3.08) at −1.25 eV. Within 1.5 eV of the Fermi level it is lowest (0.60) at +0.40 eV."]}, "run_times": {"this_property": ["Our DFT code, r²SCAN single point with density of states (11 atoms, 11×11×11 k-mesh, 21×21×21 k-mesh for the density of states, spin-polarised): 5.5 min on 16 vCPUs (AMD EPYC)."]}}